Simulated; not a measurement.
{"series": "Ions by the loss of Cl from TaFClₙ, in the gas", "what_changes": "the number of Cl ligands, n", "about": "These values are gathered from the members' own records, and the series may have further members that aren't given here. A pair of members is compared in the methods that have both. The methods disagree on it if two put it in opposite orders, each by more than any stated margin, and it's otherwise too close to tell if one is within that margin. Signs are counted likewise. A percentage is null where the mean size is within the margin. Agreement between methods doesn't show that they're right.", "quantities": [{"quantity": "the threshold at 0 K of dissociative attachment, with the electron on what is lost, in eV", "methods_and_checks": ["A threshold is the least energy that an electron has to bring for the parts at rest, with no barrier or resonance calculated, and a negative one means that the step gives out energy. Single points in PySCF, in a triple-zeta basis with diffuse functions (quadruple zeta for CCSD(T)), on ωB97X-D3(BJ) structures, with a shared spin–orbit shift and, unless the value is vertical, zero-point energy. A member may never have been made. Each ion has the lowest form that any start reached. Other isomers weren't searched for, and may lie lower. Thresholds of attachment aren't checked against measurements."], "members": [{"member": "e⁻ + TaFCl → TaF + Cl⁻", "note": "The doublet of TaFCl lies too close to its quartet to be sure of its spin. In the reference determinant of CCSD(T), TaF is a mixture of spins (⟨S²⟩ is 2.16, against 2.00 for a pure triplet), which makes CCSD(T) and B2GP-PLYP-D3(BJ) less sure.", "ωB97M-V": 1.23, "PBE0-D3(BJ)": 1.65, "r²SCAN-D4": 1.83, "B2GP-PLYP-D3(BJ)": 1.54, "CCSD(T)": 1.33}, {"member": "e⁻ + TaFCl2 → TaFCl + Cl⁻", "note": "The triplet of TaFCl2 lies too close to its singlet to be sure of its spin. In ωB97M-V, TaFCl2 is a mixture of spins (⟨S²⟩ is 0.29, against 0.00 for a pure singlet), and no energy is corrected for that. Its own record has more doubts.", "ωB97M-V": 1.44, "PBE0-D3(BJ)": 1.28, "r²SCAN-D4": 1.38, "B2GP-PLYP-D3(BJ)": 1.4, "CCSD(T)": 1.33}, {"member": "e⁻ + TaFCl3 → TaFCl2 + Cl⁻", "note": "The triplet of TaFCl2 lies too close to its singlet to be sure of its spin. In ωB97M-V, TaFCl2 is a mixture of spins (⟨S²⟩ is 0.29, against 0.00 for a pure singlet), and no energy is corrected for that.", "ωB97M-V": 0.61, "PBE0-D3(BJ)": 0.81, "r²SCAN-D4": 0.82, "B2GP-PLYP-D3(BJ)": 0.8, "CCSD(T)": 0.65}, {"member": "e⁻ + TaFCl4 → TaFCl3 + Cl⁻", "ωB97M-V": 0.16, "PBE0-D3(BJ)": 0.31, "r²SCAN-D4": 0.41, "B2GP-PLYP-D3(BJ)": 0.42, "CCSD(T)": 0.3}], "agreement": {"margin": 0.05, "all methods": {"on_each_member's_sign": {"agree": 4, "disagree": 0}, "on_each_pair's_order": {"agree": 5, "disagree": 1}}, "PBE0-D3(BJ) against ωB97M-V": {"on_each_member's_sign": {"agree": 4, "disagree": 0}, "on_each_pair's_order": {"agree": 5, "disagree": 1}, "mean_difference": 0.153, "mean_absolute_difference_as_percent_of_the_mean_size": 27.0, "mean_absolute_difference_in_changes_between_members_as_percent_of_their_mean_size": 40.1}, "r²SCAN-D4 against ωB97M-V": {"on_each_member's_sign": {"agree": 4, "disagree": 0}, "on_each_pair's_order": {"agree": 5, "disagree": 1}, "mean_difference": 0.25, "mean_absolute_difference_as_percent_of_the_mean_size": 32.6, "mean_absolute_difference_in_changes_between_members_as_percent_of_their_mean_size": 45.3}, "B2GP-PLYP-D3(BJ) against ωB97M-V": {"on_each_member's_sign": {"agree": 4, "disagree": 0}, "on_each_pair's_order": {"agree": 5, "disagree": 1}, "mean_difference": 0.18, "mean_absolute_difference_as_percent_of_the_mean_size": 23.3, "mean_absolute_difference_in_changes_between_members_as_percent_of_their_mean_size": 25.1}, "CCSD(T) against ωB97M-V": {"on_each_member's_sign": {"agree": 4, "disagree": 0}, "on_each_pair's_order": {"agree": 5, "disagree": 0, "too_close_to_tell": 1}, "mean_difference": 0.0425, "mean_absolute_difference_as_percent_of_the_mean_size": 11.3, "mean_absolute_difference_in_changes_between_members_as_percent_of_their_mean_size": 18.2}}}, {"quantity": "the threshold at 0 K of dissociative ionisation, in eV", "methods_and_checks": ["A threshold is the least energy that an electron has to bring for the parts at rest, with no barrier or resonance calculated, and a negative one means that the step gives out energy. Single points in PySCF, in a triple-zeta basis with diffuse functions (quadruple zeta for CCSD(T)), on ωB97X-D3(BJ) structures, with a shared spin–orbit shift and, unless the value is vertical, zero-point energy. A member may never have been made. Each ion has the lowest form that any start reached. Other isomers weren't searched for, and may lie lower. The check that follows covers only the members that are marked as within it. On 16 measured thresholds of dissociative ionisation (of halomethanes, three hydrides and three carbonyls), ωB97M-V is off by a mean of 0.25 eV (2.1%), which passes the limit of 3% that was set beforehand, as do its trends."], "members": [{"member": "e⁻ + TaFCl → TaF⁺ + Cl + 2 e⁻", "note": "The doublet of TaFCl lies too close to its quartet to be sure of its spin.", "ωB97M-V": 12.56, "PBE0-D3(BJ)": 12.62, "r²SCAN-D4": 12.73, "B2GP-PLYP-D3(BJ)": 12.62, "CCSD(T)": 12.57}, {"member": "e⁻ + TaFCl2 → TaFCl⁺ + Cl + 2 e⁻", "note": "The triplet of TaFCl2 lies too close to its singlet to be sure of its spin. In ωB97M-V, TaFCl2 is a mixture of spins (⟨S²⟩ is 0.29, against 0.00 for a pure singlet), and no energy is corrected for that.", "ωB97M-V": 12.88, "PBE0-D3(BJ)": 12.71, "r²SCAN-D4": 12.8, "B2GP-PLYP-D3(BJ)": 12.78, "CCSD(T)": 12.81}, {"member": "e⁻ + TaFCl3 → TaFCl2⁺ + Cl + 2 e⁻", "ωB97M-V": 12.07, "PBE0-D3(BJ)": 12.03, "r²SCAN-D4": 12.05, "B2GP-PLYP-D3(BJ)": 12.0, "CCSD(T)": 11.96}, {"member": "e⁻ + TaFCl4 → TaFCl3⁺ + Cl + 2 e⁻", "ωB97M-V": 11.08, "PBE0-D3(BJ)": 11.05, "r²SCAN-D4": 11.1, "B2GP-PLYP-D3(BJ)": 11.06, "CCSD(T)": 11.04}], "agreement": {"margin": 0.05, "all methods": {"on_each_member's_sign": {"agree": 4, "disagree": 0}, "on_each_pair's_order": {"agree": 6, "disagree": 0}}, "PBE0-D3(BJ) against ωB97M-V": {"on_each_member's_sign": {"agree": 4, "disagree": 0}, "on_each_pair's_order": {"agree": 6, "disagree": 0}, "mean_difference": -0.045, "mean_absolute_difference_as_percent_of_the_mean_size": 0.6, "mean_absolute_difference_in_changes_between_members_as_percent_of_their_mean_size": 11.9}, "r²SCAN-D4 against ωB97M-V": {"on_each_member's_sign": {"agree": 4, "disagree": 0}, "on_each_pair's_order": {"agree": 6, "disagree": 0}, "mean_difference": 0.0225, "mean_absolute_difference_as_percent_of_the_mean_size": 0.6, "mean_absolute_difference_in_changes_between_members_as_percent_of_their_mean_size": 13.4}, "B2GP-PLYP-D3(BJ) against ωB97M-V": {"on_each_member's_sign": {"agree": 4, "disagree": 0}, "on_each_pair's_order": {"agree": 6, "disagree": 0}, "mean_difference": -0.0325, "mean_absolute_difference_as_percent_of_the_mean_size": 0.5, "mean_absolute_difference_in_changes_between_members_as_percent_of_their_mean_size": 9.0}, "CCSD(T) against ωB97M-V": {"on_each_member's_sign": {"agree": 4, "disagree": 0}, "on_each_pair's_order": {"agree": 6, "disagree": 0}, "mean_difference": -0.0525, "mean_absolute_difference_as_percent_of_the_mean_size": 0.5, "mean_absolute_difference_in_changes_between_members_as_percent_of_their_mean_size": 6.6}}}, {"quantity": "the threshold at 0 K of dissociative attachment, with the electron on what remains, in eV", "methods_and_checks": ["A threshold is the least energy that an electron has to bring for the parts at rest, with no barrier or resonance calculated, and a negative one means that the step gives out energy. Single points in PySCF, in a triple-zeta basis with diffuse functions (quadruple zeta for CCSD(T)), on ωB97X-D3(BJ) structures, with a shared spin–orbit shift and, unless the value is vertical, zero-point energy. A member may never have been made. Each ion has the lowest form that any start reached. Other isomers weren't searched for, and may lie lower. Thresholds of attachment aren't checked against measurements."], "members": [{"member": "e⁻ + TaFCl → TaF⁻ + Cl", "note": "The doublet of TaFCl lies too close to its quartet to be sure of its spin.", "ωB97M-V": 4.27, "PBE0-D3(BJ)": 4.47, "r²SCAN-D4": 4.61, "B2GP-PLYP-D3(BJ)": 4.5, "CCSD(T)": 4.28}, {"member": "e⁻ + TaFCl2 → TaFCl⁻ + Cl", "note": "The methods disagree on the spin of TaFCl⁻: the singlet is lower in r²SCAN-D4, by up to 0.11 eV. The relaxed TaFCl⁻ is taken as the triplet in every method. The triplet of TaFCl2 lies too close to its singlet to be sure of its spin. Its own record has more doubts.", "ωB97M-V": 3.43, "PBE0-D3(BJ)": 3.52, "r²SCAN-D4": 3.82, "B2GP-PLYP-D3(BJ)": 3.44, "CCSD(T)": 3.31}, {"member": "e⁻ + TaFCl3 → TaFCl2⁻ + Cl", "ωB97M-V": 3.06, "PBE0-D3(BJ)": 3.2, "r²SCAN-D4": 3.33, "B2GP-PLYP-D3(BJ)": 3.1, "CCSD(T)": 2.92}, {"member": "e⁻ + TaFCl4 → TaFCl3⁻ + Cl", "note": "In ωB97M-V, TaFCl3⁻ is a mixture of spins (⟨S²⟩ is 0.18, against 0.00 for a pure singlet), and no energy is corrected for that.", "ωB97M-V": 1.76, "PBE0-D3(BJ)": 2.08, "r²SCAN-D4": 2.22, "B2GP-PLYP-D3(BJ)": 2.07, "CCSD(T)": 1.77}], "agreement": {"margin": 0.05, "all methods": {"on_each_member's_sign": {"agree": 4, "disagree": 0}, "on_each_pair's_order": {"agree": 6, "disagree": 0}}, "PBE0-D3(BJ) against ωB97M-V": {"on_each_member's_sign": {"agree": 4, "disagree": 0}, "on_each_pair's_order": {"agree": 6, "disagree": 0}, "mean_difference": 0.188, "mean_absolute_difference_as_percent_of_the_mean_size": 6.0, "mean_absolute_difference_in_changes_between_members_as_percent_of_their_mean_size": 9.5}, "r²SCAN-D4 against ωB97M-V": {"on_each_member's_sign": {"agree": 4, "disagree": 0}, "on_each_pair's_order": {"agree": 6, "disagree": 0}, "mean_difference": 0.365, "mean_absolute_difference_as_percent_of_the_mean_size": 11.7, "mean_absolute_difference_in_changes_between_members_as_percent_of_their_mean_size": 7.8}, "B2GP-PLYP-D3(BJ) against ωB97M-V": {"on_each_member's_sign": {"agree": 4, "disagree": 0}, "on_each_pair's_order": {"agree": 6, "disagree": 0}, "mean_difference": 0.148, "mean_absolute_difference_as_percent_of_the_mean_size": 4.7, "mean_absolute_difference_in_changes_between_members_as_percent_of_their_mean_size": 13.8}, "CCSD(T) against ωB97M-V": {"on_each_member's_sign": {"agree": 4, "disagree": 0}, "on_each_pair's_order": {"agree": 6, "disagree": 0}, "mean_difference": -0.06, "mean_absolute_difference_as_percent_of_the_mean_size": 2.2, "mean_absolute_difference_in_changes_between_members_as_percent_of_their_mean_size": 7.3}}}]}